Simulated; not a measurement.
{"step": "Hf(NH2)I4* → Hf(HI)(NH)I3*", "face": "HfN(100)", "about": "Part of a network of reactions for the thermal atomic layer deposition of HfN on itself. The slab was cut from the crystal at rev-vdW-DF2's lattice (a = 4.529 Å), and is 6.9 Å thick, with its lowest 50% of atoms held and Hf and N outermost. In rev-vdW-DF2 it had the lowest surface energy of 6 endings with the film's own formula, of 6 low-index faces that aren't polar, each in its smallest cell. In rev-vdW-DF2's tests of this slab with Cl, CO and an adatom, a finer k-mesh than the energies' moved an energy of adsorption by up to 0.02 eV (1.1%), a wider cell (where the site was the same) by 0.01 eV (0.6%), and more held layers by 0.07 eV (3.0%), where the percentages are of those energies' mean size. Its low work function can bring the program's warning of density in the vacuum, but 7.5 Å more vacuum moved the energies of NH₃, NH₂ and Br by at most 0.001 eV (0.1% of their binding). Vibrations are taken on a rigid slab, so by the reduced mass the stretch of a bond to one of its N, other than H's, can be a quarter or more too low.", "method": "Plane-wave PAW DFT in our DFT code. rev-vdW-DF2 made the structures and vibrations, from starts that learned potentials proposed, and r²SCAN+rVV10, optB88-vdW and RPBE are single points on those structures. optB88-vdW is close kin to rev-vdW-DF2, so their agreement shows little, and RPBE has no dispersion, so it binds large fragments too weakly. A star marks what is adsorbed. Each fragment is alone in its cell on a clean face, where a film that grows is crowded and rough. Energies are electronic, with no zero-point energy unless they say so. The slab is Hf40N40, with its lowest 40 atoms held, in a cell of 1.03 nm² by 25 Å, with a dipole correction. Its k-mesh is 2×2 shifted for structures and 3×3 for energies, which are extrapolated from a Gaussian smearing of 0.2 eV. Each energy had a search for lower electronic states. rev-vdW-DF2's also tested for a magnet, and the other methods have spin only where it found one. Wavenumbers are with the slab held still, so by the reduced mass the stretch of a bond to one of its atoms is too low, by up to about half where that atom is much the lighter. Reactants and products are each at their lowest found, and apart, from runs that aren't among those timed here. Atoms count as bonded within 1.22 times the sum of their covalent radii plus 0.1 Å, and hollows of different stacking aren't told apart.", "search": "The learned potential PET-MAD began 18 scans and 40 guesses with the bonds half made, and refined the lowest, which it also tried at 24 other places. Another learned potential climbed from 32 copies of the lowest tops. DFT tried 1 of the lowest paths, and a lower one may exist. Moves between sites and conformers are taken to be faster than the step. One calculator jumped between all these structures, which is the likely cause of any warning on its trajectory's energy.", "known_errors": ["Against 15 barriers of small molecules on Ru, Rh, Ir and NiAl, derived from measurements (three are those of functionals that match molecular beams, one of them RPBE), the mean absolute error was 0.41 eV (46% of the mean size) in rev-vdW-DF2, 0.50 (55%) in r²SCAN+rVV10, 0.35 (39%) in optB88-vdW and 0.16 (18%) in RPBE. On average rev-vdW-DF2 put the 7 from the gas 0.56 eV (77%) too low, the 5 splittings on the surface 0.29 eV (31%) too low and the 3 recombinations 0.28 eV (22%) too high. In rev-vdW-DF2, 29 differences between them of over 0.2 eV (0.87 on average) were 58% off, and 86% had the right sign. So rev-vdW-DF2 missed our pass mark (0.2 eV and 25%, with differences under 50% off and 85% right in sign). RPBE met it. Trends between faces are barely tested. No measured case had a halogen, a precursor or a large ligand, or was on Mo or a silicide.", "In all 26 whole reactions that were checked against tabulated enthalpies (of metal halides, carbonyls and RuO₄), all four methods put the way from the gaseous precursor to the film too far uphill, by a mean 1.6 to 1.9 eV a molecule (47% to 57% of the mean size). Their spread doesn't show this error, and how it's shared among the steps is unknown.", "A random 162 steps were searched again on PET-MAD alone, about three times as hard and from another seed. In rev-vdW-DF2 its top was over 0.1 eV lower (about 14% of a typical barrier) in 24, and that much higher in 11. Only 10 of the lower ones were converged saddles that lead to the products, and those were at most 0.5 eV lower.", "As a test of the program alone, VASP made r²SCAN+rVV10 single points on the same structures for 1099 steps of smaller fragments without spin. Its barriers differed from our DFT code's by a mean 0.004 eV (0.6% of their mean size), and by at most 0.03."], "outcome": "The top is a saddle that was converged on DFT's forces, with a negative curvature along its mode. DFT relaxations from its two sides gave the structures before and after it. Those could stop at 0.05 eV/Å, so either may be a shelf and no true minimum.", "top_above_the_reactants_eV": {"rev-vdW-DF2": 1.57, "r²SCAN+rVV10": 1.71, "optB88-vdW": 1.58, "RPBE": 1.53, "range": "0.18 eV, 11% of their mean size (0.14 eV without RPBE)"}, "reaction_energy_eV": {"rev-vdW-DF2": 1.41, "r²SCAN+rVV10": 1.55, "optB88-vdW": 1.41, "RPBE": 1.39, "range": "0.16 eV, 11% of their mean size (0.14 eV without RPBE)", "signs": "agree"}, "rates": {"about": "By transition-state theory, at kT/h over the highest in free energy of the top and the two sides, with no tunnelling, diffusion or count of equivalent paths. Where two fragments meet, a constant is per site, and is to be multiplied by both coverages. The adsorbate's atoms vibrate harmonically on a rigid slab, with imaginary modes and those under 50 cm⁻¹ raised to that, which understates the entropy of what is loosely bound.", "°C": [200, 300, 400], "forward": {"rev-vdW-DF2_zero_point_change_to_the_top_eV": -0.2, "rev-vdW-DF2_prefactor_over_the_top_at_300_°C_per_s": "4.5e+13", "log10_rate_constant_per_s": {"rev-vdW-DF2": [-1.1, 1.6, 3.5], "r²SCAN+rVV10": [-2.6, 0.3, 2.4], "optB88-vdW": [-1.2, 1.5, 3.4], "RPBE": [-0.7, 1.9, 3.7], "range": [1.9, 1.6, 1.3], "range_without_RPBE": [1.5, 1.3, 1.1]}}, "backward": {"rev-vdW-DF2_zero_point_change_to_the_top_eV": -0.03, "rev-vdW-DF2_prefactor_over_the_top_at_300_°C_per_s": "7.5e+12", "log10_rate_constant_per_s": {"rev-vdW-DF2": [11.5, 11.7, 11.9], "r²SCAN+rVV10": [11.4, 11.7, 11.9], "optB88-vdW": [11.4, 11.7, 11.9], "RPBE": [11.6, 11.9, 12.0], "range": [0.2, 0.2, 0.1], "range_without_RPBE": [0.1, 0.0, 0.0]}}}, "in_rev-vdW-DF2": {"apart": {"Hf(NH2)I4*": "Hf to 4 Hf and 1 N; I to 1 Hf (×3); N to 1 Hf", "Hf(HI)(NH)I3*": "Hf to 4 Hf and 1 N; I to 1 Hf (×3); N to 1 Hf"}, "along_the_path": {"before": {"eV_against_the_top_on_the_structures_mesh": -1.58, "parting_N6–H7_Å": 1.03, "forming_I3–H7_Å": 3.45, "bonded": "Hf to 4 Hf and 1 N; I to 1 Hf (×3); N to 1 Hf"}, "top": {"eV_against_the_top_on_the_structures_mesh": 0.0, "parting_N6–H7_Å": 2.39, "forming_I3–H7_Å": 1.64, "bonded": "Hf to 4 Hf and 1 N; I to 1 Hf (×3); N to 1 Hf"}, "after": {"eV_against_the_top_on_the_structures_mesh": -0.15, "parting_N6–H7_Å": 4.3, "forming_I3–H7_Å": 1.64, "bonded": "Hf to 4 Hf and 1 N; I to 1 Hf (×3); N to 1 Hf"}}, "at_the_top": {"bonds_to_the_slab_Å": {"Hf1–N(s)": [2.17], "Hf1–Hf(s)": [3.08, 3.29, 3.29, 3.37], "I2–Hf(s)": [2.96], "I4–Hf(s)": [2.96], "I5–Hf(s)": [2.98], "N6–Hf(s)": [2.14]}, "own_bonds_Å": {"Hf1–I2": 2.91, "Hf1–I3": 3.46, "Hf1–I4": 2.91, "Hf1–I5": 3.0, "Hf1–N6": 1.98, "I3–H7": 1.64, "N6–H8": 1.02}, "bader_charge_e": -1.06, "bader_charges_e": {"Hf1": 1.85, "I2": -0.6, "I3": 0.02, "I4": -0.6, "I5": -0.64, "N6": -1.42, "H7": -0.02, "H8": 0.35}, "work_function_eV": {"clean": 2.87, "with_it": 3.52}, "d_band_centre_of_the_bonded_atoms_when_clean_eV": 1.44, "largest_move_of_a_slab_atom_Å": 0.23, "wavenumbers_cm-1": "263i 22 29 30 37 39 52 64 73 88 96 98 113 117 143 160 176 196 424 438 614 668 2072 3415", "structure_Å": "Hf1 0.00 0.00 2.29; I2 -1.14 -2.61 2.87; I3 -0.65 0.24 5.67; I4 1.37 2.50 2.88; I5 2.64 -1.29 2.93; N6 -1.76 0.91 2.22; H7 -1.81 0.24 4.51; H8 -2.42 1.44 2.80; Hf(s) -0.89 -2.16 -0.04; Hf(s) 1.19 2.01 -0.04; Hf(s) -1.93 0.96 0.08; Hf(s) 2.21 -1.10 -0.01; N(s) 0.13 -0.06 0.12"}}, "run_times": ["a search for a fragment's poses with the learned potential PET-MAD (88 atoms): 290 s on 16 vCPUs (Intel Xeon).", "a search for a step's saddles with the learned potential PET-MAD (88 atoms): 1,374 s on 16 vCPUs (AMD EPYC).", "rev-vdW-DF2 search for a saddle and its ends in our DFT code, with the learned potential PET-MAD choosing the steps (88 atoms): 790 s on 16 vCPUs (AMD EPYC).", "rev-vdW-DF2 relaxation of a slab in our DFT code (80 atoms): 41 s on 16 vCPUs (AMD EPYC).", "rev-vdW-DF2 single point on a slab in our DFT code, with a search for lower electronic states, 3 runs (80 to 88 atoms): 50 to 641 s each on 16 vCPUs (AMD EPYC, Intel Xeon).", "r²SCAN+rVV10 single point on a slab in our DFT code, with a search for lower electronic states, 2 runs (80 to 88 atoms): 185 to 406 s each on 16 vCPUs (AMD EPYC, Intel Xeon).", "optB88-vdW single point on a slab in our DFT code, with a search for lower electronic states, 2 runs (80 to 88 atoms): 68 to 128 s each on 16 vCPUs (AMD EPYC, Intel Xeon).", "RPBE single point on a slab in our DFT code, with a search for lower electronic states, 2 runs (80 to 88 atoms): 60 to 219 s each on 16 vCPUs (AMD EPYC, Intel Xeon).", "searches for saddles and their ends with a learned potential, and not DFT (88 atoms): 33 s on one shared H100.", "rev-vdW-DF2 force constants of an adsorbate by finite differences in our DFT code, 2 runs (88 atoms): 595 to 758 s each on 16 vCPUs (AMD EPYC, Intel Xeon)."]}